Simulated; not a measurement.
{"property": "core-level binding energies and their shifts (XPS)", "surface": "bare Mo(110)", "species": "SiH4 (silane), after a reaction on the surface. It is split into SiH (bonded to the surface's Mo) and 3 × H (bonded to the surface's Mo). Within the adsorbate 3 Si–H bonds opened.", "structure_from": "r²SCAN+rVV10 in our DFT code relaxed it, after a search with a learned potential. That search was for the whole adsorbate and met this product on the way, so other products may lie lower, and the barrier to it wasn't calculated. In that functional it lies at -3.22 eV from the clean slab and the free adsorbate.", "series": ["Core levels of the products of the adsorption of the hydrides of Si, P, S and Cl on bare Mo(110), changing the element", "Core levels of the products of the adsorption of the chlorosilanes on bare Mo(110), changing the number of Cl", "Core levels of the products of the adsorption of the dimethylaminosilanes on bare Mo(110), changing the number of amino groups", "Core levels of the products of the adsorption of SiHx on bare Mo(110), changing the number of H", "Core levels of the products of the adsorption of the compounds SiX4 on bare Mo(110), changing the ligands", "Core levels of the products of the adsorption of the compounds MH4 on bare Mo(110), changing the central atom M", "Core levels of the products of the adsorption of SiH4 on the close-packed faces of bare metals, changing the metal", "Core levels of the products of the adsorption of SiH4 on the metals, nitrides and oxides that meet in selective deposition, changing the surface"], "slab": "The slab was cut from the bulk crystal, with 4 atomic layers. The lowest 2 are held at the bulk's places. Here its cell has 64 Mo, Si and 4 H in all, on 1.12 nm², which makes 0.89 of the added species per nm².", "definition": "A binding energy is the energy that takes one electron out of that atom's core shell, with the other electrons relaxed and the nuclei held, as in the main line of an X-ray photoelectron spectrum (XPS). It counts from the Fermi level. For a shift from a gas, the clean face's work function is added. A shift is this line less the other, so that a positive one is a higher binding energy. Its initial-state part is the change in the depth of the shell's Kohn–Sham level without a hole, and its final-state part is the rest, which is negative where the hole is better screened. Satellites, multiplets and vibrations are left out.", "method": "Plane-wave PAW DFT in VASP 6.6.1, in r²SCAN, RPBE and PBEsol, all on that one structure, with a cutoff of 450 eV, real-space projectors, Gaussian smearing of 0.15 eV, a Γ-centred 3×3 mesh, and the Coulomb kernel cut off across the vacuum. The PAW files are Mo_sv, Si_GW and H. Each energy is the difference of two self-consistent total energies, with and without the hole (ΔSCF). The hole is spherical and has no spin, and the rest of the core is frozen. The runs have no spin. The electron goes to the Fermi level. Our own classical correction, for a charge and its mirror image with the calculated dipole, takes out the repulsion of the hole's periodic images. Charges are Bader's, from critic2, and count the hole's own. They're only a rough guide to a shift, since a hole makes its atom's basin swell, and the border between two atoms of one element moves easily. So a species' gain of Bader electrons overstates what the hole draws from the slab, most of all where its atom is bonded to the surface. A bond here is a distance within about 0.4 Å of the sum of two covalent radii. For H that is 0.3 Å, so a line's fragment may be named without an H that bridges to the surface.", "scale": "The calculation gives only differences, so each functional is made to match one measured line of each element, which no shift depends on: Si 2p3/2 at 107.1 eV in SiH4 gas (our estimate from the 107.3 eV that Ozaki et al., 2016 give for Si 2p, which we take for the doublet's centre); Mo 3d5/2 at 227.9 eV from the Fermi level in molybdenum (as given by the X-Ray Data Booklet).", "known_errors": "Our lab check was on faces of metals, clean and with atoms or small molecules. r²SCAN missed 19 measured shifts of the substrate's own top atoms by 0.07 eV on average, or 20% of their mean size (RPBE by 0.06 eV and PBEsol by 0.06 eV), and by 0.1 at most, and had the right sign in 15 of the 15 of 0.2 eV or more. It missed 34 binding energies by 0.20 eV on average, or 0.05% (RPBE by 0.26 eV and PBEsol by 0.27 eV), and by 0.7 at most. In a change of those from one species or surface to another it missed by 0.29 eV, or 23% of the changes' mean size. That met our own marks. It had no case like this one, with such a species on this sort of substrate, so these values' errors may be larger. On the molecules by which we chose the PAW files, r²SCAN's shifts differed on average from those of all-electron PySCF, whose whole core relaxes, by 0.18 eV for Si (7%; 6 molecules; 0.11 eV in the final-state part alone) and 0.17 eV for Mo (3%; 4 molecules; 0.04 eV in the final-state part alone). In tests on Al, Cu or Ru, a line moved by 0.02 eV on average and 0.07 at most with the holes twice as far apart, at the same coverage (6 holes, in PBEsol); by 0.01 eV on average and 0.02 at most with a finer k-mesh (6 holes, in PBEsol); by 0.04 eV on average and 0.14 at most with a cutoff of 600 eV and exact projectors (6 holes, in r²SCAN). At the top of a tall species the holes' distance moved one by 0.11 eV. No thicker slab of a metal was tested. No shift of a surface species from a free molecule was checked against measurements, and such a one also has the error of the face's vacuum level. The lines are for this coverage, and include the field of the species in the other cells. In three PBEsol tests outside metals, a quarter of the coverage moved a line by 0.14 to 0.37 eV, or 14 to 27% of the species' change to the vacuum level. A line also depends on its structure: bonds 0.02 Å shorter moved one molecule's Hf 4f by 0.22 eV.", "substrate": {"about": "Its own lines are of a hole in a supercell of 64 atoms of the bulk crystal, at the slab's calculated lattice. The scales' crystals have lattices of their own, so even a pure metal's line can differ a little from the one that sets its scale.", "binding_energy_eV": {"Mo 3d5/2": {"r²SCAN": 227.9, "RPBE": 227.9, "PBEsol": 227.9}}, "clean_face's_work_function_eV": {"r²SCAN": 4.63, "RPBE": 4.45, "PBEsol": 4.74}, "work_function_with_the_species_in_r²SCAN_eV": 4.55}, "lines": [{"line": "Si 2p3/2", "atom": "Si1", "which_is": "Si in SiH, bonded to H, and to 4 Mo of the surface", "atoms_like_it_with_itself": 1, "bond_lengths_ang": {"H": [1.49], "surface Mo": [2.41, 2.49, 2.65, 2.96]}, "height_over_the_clean_face's_outermost_heavy_atom_ang": 1.8, "binding_energy_eV": {"r²SCAN": 98.9, "RPBE": 98.99, "PBEsol": 99.1}, "shifts": [{"from": "free SiH4's Si bonded to 4 H", "eV": {"r²SCAN": -3.56, "RPBE": -3.66, "PBEsol": -3.25}, "initial-state_part_in_r²SCAN_eV": 0.62, "final-state_part_in_r²SCAN_eV": -4.18}], "in_r²SCAN": {"bader_charge_without_and_with_the_hole_e": [0.48, -0.26], "species'_gain_of_bader_electrons_with_the_hole": 1.41, "correction_for_the_hole's_images_already_included_eV": 0.0}}, {"line": "Mo 3d5/2", "atom": "Mo2", "which_is": "surface Mo bonded to 2 H and 10 Mo, and to Si of the species", "atoms_like_it_with_itself": 2, "bond_lengths_ang": {"H": [1.92, 1.98], "Mo": "2.71 to 3.32", "species Si": [2.49]}, "height_over_the_clean_face's_outermost_heavy_atom_ang": 0.1, "binding_energy_eV": {"r²SCAN": 227.86, "RPBE": 227.83, "PBEsol": 227.81}, "shifts": [{"from": "the substrate's own line", "eV": {"r²SCAN": -0.04, "RPBE": -0.07, "PBEsol": -0.08}, "initial-state_part_in_r²SCAN_eV": -0.01, "final-state_part_in_r²SCAN_eV": -0.03}], "in_r²SCAN": {"bader_charge_without_and_with_the_hole_e": [0.24, -0.24], "range_of_the_like_atoms'_initial-state_shifts_from_this_one_eV": [0.0, 0.18], "correction_for_the_hole's_images_already_included_eV": 0.0}}, {"line": "Mo 3d5/2", "atom": "Mo3", "which_is": "surface Mo bonded to H and 10 Mo", "atoms_like_it_with_itself": 3, "bond_lengths_ang": {"H": [1.95], "Mo": "2.65 to 3.17"}, "height_over_the_clean_face's_outermost_heavy_atom_ang": 0.0, "binding_energy_eV": {"r²SCAN": 227.72, "RPBE": 227.7, "PBEsol": 227.69}, "shifts": [{"from": "the substrate's own line", "eV": {"r²SCAN": -0.18, "RPBE": -0.2, "PBEsol": -0.2}, "initial-state_part_in_r²SCAN_eV": -0.08, "final-state_part_in_r²SCAN_eV": -0.1}], "in_r²SCAN": {"bader_charge_without_and_with_the_hole_e": [0.08, -0.36], "correction_for_the_hole's_images_already_included_eV": 0.0}}, {"line": "Mo 3d5/2", "atom": "Mo4", "which_is": "surface Mo bonded to H and 10 Mo, and to Si of the species", "atoms_like_it_with_itself": 2, "bond_lengths_ang": {"H": [1.93], "Mo": "2.66 to 3.32", "species Si": [2.41]}, "height_over_the_clean_face's_outermost_heavy_atom_ang": 0.0, "binding_energy_eV": {"r²SCAN": 227.7, "RPBE": 227.68, "PBEsol": 227.67}, "shifts": [{"from": "the substrate's own line", "eV": {"r²SCAN": -0.2, "RPBE": -0.21, "PBEsol": -0.23}, "initial-state_part_in_r²SCAN_eV": -0.17, "final-state_part_in_r²SCAN_eV": -0.03}], "in_r²SCAN": {"bader_charge_without_and_with_the_hole_e": [0.1, -0.39], "range_of_the_like_atoms'_initial-state_shifts_from_this_one_eV": [0.0, 0.19], "correction_for_the_hole's_images_already_included_eV": 0.0}}], "agreement_of_the_functionals": {"shifts_whose_sign_they_agree_on": 3, "shifts_whose_sign_they_disagree_on": 0, "other_shifts_within_0.1_eV_of_zero_in_one_or_more": 1, "their_mean_span": "0.13 eV, or 13% of the shifts' mean size"}, "clean_face's_top_atoms'_binding_energies_in_r²SCAN_eV": ["Mo bonded to 10 Mo, 0.0 Å deep: 227.71", "Mo bonded to 14 Mo, 2.1 Å deep: 228.03"], "structure": {"about": "In Å, with z along the outward normal. The atoms with lines are numbered, and the rest of the species and the slab's nearest atoms follow.", "cell_ang": [[10.891, 0.0, 0.0], [-3.63, 10.268, 0.0], [0.0, 0.0, 20.0]], "atoms": ["Si1 0.00 0.00 0.00", "Mo2 1.18 1.32 -1.76", "Mo3 0.25 -3.92 -1.85", "Mo4 -0.74 -1.40 -1.82", "H 0.28 -0.03 1.46", "H 2.51 0.47 -0.67", "H 0.54 -2.35 -0.72", "H -0.18 2.33 -0.74", "Mo -0.67 -5.18 -3.99", "Mo -1.58 1.25 -1.72", "Mo 1.14 -2.59 -3.97", "Mo -1.60 -2.62 -4.01", "Mo -3.41 -1.30 -1.83", "Mo 1.13 -6.44 -1.84", "Mo 2.06 2.57 -4.00", "Mo 2.96 -3.86 -1.84", "Mo 3.89 1.25 -1.83", "Mo 0.23 -0.02 -3.96", "Mo 0.22 3.87 -1.85", "Mo 2.03 -1.29 -1.72", "Mo -2.51 -3.88 -1.86", "Mo 2.05 -5.16 -3.99", "Mo 2.96 3.83 -1.86", "Mo -2.49 -0.03 -3.97", "Mo 2.95 -0.02 -3.96", "Mo -0.67 2.54 -3.97", "Mo -1.57 -6.45 -1.86"]}, "run_times": ["the ground state of a slab in VASP, in PBEsol and then RPBE and then r²SCAN (69 atoms): 3,306 s on 16 vCPUs (AMD EPYC).", "a core hole of a slab in VASP, in PBEsol and then RPBE and then r²SCAN, 4 runs (69 atoms): 1,801 to 3,020 s each on 16 vCPUs (AMD EPYC, Intel Xeon)."]}